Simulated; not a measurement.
{"formula": "SrVO2(SeO3)F", "space_group": "Pbca", "property": "point defect", "of": {"defect": "O vacancy", "site": ["O", "8c", 0.1284, 0.6122, 0.391]}, "method": {"name": "HSE06 supercell at one k-point, with the atoms held where r²SCAN left them after a search in PBEsol, and corrected for its size", "program": "VASP 6.6.1, with our DFT code for the band gap and the permittivities, and pydefect 0.10.1 for the correction", "known_error": "Seven anion vacancies' levels were 0.5 eV from measured ones on average."}, "notes": ["Charges from +2 to 0 were calculated, in a supercell of 144 atoms whose images lie 12.7 Å apart. There, at one mean-value k-point, away from Γ, VASP relaxed seven defect structures with PBEsol, and then, with r²SCAN, the best at each charge that the defect held. A relaxation stops, often at its first step in the second functional, once it is predicted to gain under 4 meV more in the first or 8 meV in the second, and that gain is counted. One that runs out of steps may have up to 50 meV left. The size correction (after Kumagai and Oba) uses a static permittivity of 7.0 to 12.9 by axis. Of three sites it is on the one that is lowest at a charge of +2, by 0.93 and 1.01 eV in PBEsol. Its other charges were started only there, and on another site its levels may differ. Of the five sites that O has, only three were calculated.", "In such a compound of V, HSE06's gap may be too wide as well as too narrow, and the levels' depths err with it.", "The remaining notes are on the crystal's structure and ground state.", "In our tests on thirteen oxides of pentavalent V, the gap in r²SCAN was from 13% narrower than the measured one to 30% wider, and more often wider."], "caution": "Some of these results are doubtful; see the notes after them.", "structure": {"cell": {"a": 8.033, "b": 12.888, "c": 9.806}, "sites": [["Sr", "8c", 0.136, 0.1792, 0.2341], ["V", "8c", 0.0862, 0.5962, 0.9511], ["Se", "8c", 0.1707, 0.5915, 0.5542], ["O", "8c", 0.0484, 0.0158, 0.373], ["O", "8c", 0.1284, 0.6122, 0.391], ["O", "8c", 0.1363, 0.1545, 0.5692], ["O", "8c", 0.1859, 0.6684, 0.8428], ["O", "8c", 0.2288, 0.0387, 0.0575], ["F", "8c", 0.0982, 0.7011, 0.1061]], "relaxed_in": "r²SCAN", "starting_structure": "a measured one from the Crystallography Open Database"}, "values": {"host_band_gap_eV": 4.49, "stable_charges": [2, 1, 0], "further_charges_may_be_stable": true, "transition_levels": [{"charges": "+2/+1", "above_valence_band_eV": 2.16, "below_conduction_band_eV": 2.33}, {"charges": "+1/0", "above_valence_band_eV": 2.5, "below_conduction_band_eV": 1.98}]}, "ground_state": {"method": "r²SCAN", "program": "our DFT code", "energy_above_hull_meV_per_atom": 0, "magnetic_order": "none"}, "notes_on_the_results": {"notes": ["VASP then ran HSE06 on three of the defect's structures and on the perfect cell, with the atoms held. Those are the states that were stable in r²SCAN or might become so, and the hybrid hasn't tested any other charge. The valence-band top is the perfect cell's highest level, moved by r²SCAN's step from its k-point to the true top, and the gap of 4.5 eV is HSE06's by our DFT code.", "As the Fermi level rises through the gap, the defect's charge goes from +2 to +1, then 0. (+2/+1) lies 2.16 eV above the valence-band top and 2.33 eV below the conduction-band bottom. (+1/0) lies 2.50 eV above the valence-band top and 1.98 eV below the conduction-band bottom. No negative state was found to be stable in the gap.", "Counting from the valence-band top, the study from r²SCAN's energies, in the same gap, has (+2/+1) at 2.11 eV; (+1/0) at 2.44 eV.", "At a charge of +2, its nearest Se (at first 1.66 Å away) moves about 0.65 Å outwards. At a charge of +1, with one unpaired electron and 54% of the atoms' spin on one Se, its nearest Se (at first 1.66 Å away) moves about 0.25 Å outwards. At a charge of 0, its nearest Se (at first 1.66 Å away) moves about 0.1 Å inwards.", "At a charge of +2, HSE06 leaves a force of 1.1 eV/Å, net of any in the perfect cell, on an atom, so that state might gain up to some tenths of an eV by relaxing.", "No run was made at a negative charge, since the search stops where PBEsol shows no level of the defect's own for more electrons, so such a state isn't ruled out."]}, "run_times": {"this_property": ["Our DFT code, r²SCAN single point (72 atoms, 12 k-points): 19 s on 16 vCPUs (AMD EPYC).", "Our DFT code, HSE06 single point with band energies (72 atoms, 4 k-points, bands at 1 k-point): 4.0 min on 32 vCPUs (AMD EPYC).", "Our DFT code, r²SCAN single point with band energies (72 atoms, 24 k-points, bands at 4 k-points): 27 s on 16 vCPUs (AMD EPYC).", "Our DFT code, r²SCAN DFPT Γ-point phonons, permittivity and Born charges with their ground state (72 atoms, 12 k-points, further k-points of its own for the field's response): 7.2 min on 16 vCPUs (AMD EPYC).", "pydefect, finite-size charge corrections, 10 runs: 2 to 4 s each on 4 vCPUs (AMD EPYC), summing to 29 s.", "Its runs, timed or not, include those on the perfect crystal, and the semilocal search for the defect's structures."]}}